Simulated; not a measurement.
{"formula": "C2H8B2F6LiNO", "space_group": "Cmcm", "property": "electric field gradients and quadrupole couplings", "method": {"name": "r²SCAN+rVV10", "program": "dft", "known_error": "In our tests on 74 crystals, 83 quadrupole couplings of various elements lay typically 10% from the measured ones, and within 25% four times in five, though small ones can be far off."}, "notes": ["The gradients are for atoms at rest. Vzz is the tensor's principal value of largest size. A coupling is the size of eQVzz/h, for the isotope's tabulated quadrupole moment Q (Stone, IAEA, INDC(NDS)-0833, 2021). A site's number counts its element's sites in the structure's order.", "Our tests had no ²H, and no ¹⁴N in a molecule. Where water or a CH₃, NH₃ or NH₄ group turns, a measured coupling is an average, and can be far smaller.", "The remaining notes are on the crystal's structure and ground state.", "The gap in r²SCAN+rVV10 is typically 20 to 30% too narrow, by our tests."], "caution": "Some of these results are doubtful; see the notes after them.", "structure": {"cell": {"a": 8.963, "b": 11.374, "c": 7.402}, "sites": [["Li", "4a", 0, 0, 0], ["B", "8g", 0.1478, 0.1831, 0.25], ["C", "8f", 0, 0.3382, 0.087], ["O", "4c", 0, 0.9167, 0.25], ["N", "4c", 0, 0.2607, 0.25], ["H", "8f", 0, 0.2845, 0.5342], ["H", "8g", 0.0859, 0.8648, 0.25], ["H", "16h", 0.0998, 0.3928, 0.0886], ["F", "8g", 0.2286, 0.7571, 0.25], ["F", "16h", 0.1508, 0.1126, 0.0953]], "relaxed_in": "r²SCAN+rVV10", "starting_structure": "a measured one from the Crystallography Open Database"}, "values": {"sites": {"Li": {"Vzz_1e21_V_per_m2": -0.122, "asymmetry": 0.5, "isotope": "7Li", "quadrupole_coupling_size_MHz": 0.118, "highest_NQR_line_MHz": 0.062}, "B": {"Vzz_1e21_V_per_m2": -0.43, "asymmetry": 0.15, "Vzz_axis": "at 71° to its shortest bond (to F)", "isotope": "11B", "quadrupole_coupling_size_MHz": 0.424, "highest_NQR_line_MHz": 0.213}, "C": {"Vzz_1e21_V_per_m2": 3.6, "asymmetry": 0.01}, "O": {"Vzz_1e21_V_per_m2": -13.8, "asymmetry": 0.86, "isotope": "17O", "quadrupole_coupling_size_MHz": 8.56, "highest_NQR_line_MHz": 2.31}, "N": {"Vzz_1e21_V_per_m2": -4.62, "asymmetry": 0.86, "isotope": "14N", "quadrupole_coupling_size_MHz": 2.29, "highest_NQR_line_MHz": 2.21}, "H1": {"Vzz_1e21_V_per_m2": 2.84, "asymmetry": 0.08, "isotope": "2H", "quadrupole_coupling_size_MHz": 0.196, "highest_NQR_line_MHz": 0.151}, "H2": {"Vzz_1e21_V_per_m2": 3.91, "asymmetry": 0.11, "isotope": "2H", "quadrupole_coupling_size_MHz": 0.27, "highest_NQR_line_MHz": 0.21}, "H3": {"Vzz_1e21_V_per_m2": 2.74, "asymmetry": 0.08, "isotope": "2H", "quadrupole_coupling_size_MHz": 0.19, "highest_NQR_line_MHz": 0.146}, "F1": {"Vzz_1e21_V_per_m2": 15.6, "asymmetry": 0.09}, "F2": {"Vzz_1e21_V_per_m2": 14.8, "asymmetry": 0.07}}}, "ground_state": {"method": "r²SCAN+rVV10", "program": "dft", "energy_above_hull_meV_per_atom": 86, "magnetic_order": "none"}, "notes_on_the_results": {"notes": ["Among the atoms of B, Vzz lies along 2 different directions.", "By Löwdin's projections, B's p orbital along the axis of Vzz holds 0.60 electrons, and the two across it 0.50 each on average. These counts move charge from anions to cations, so they compare only between sites with like neighbours, and to about 0.03 electron. In our tests an imbalance of under 0.2 electron followed the gradient poorly.", "Where the asymmetry is near 1, Vzz's sign and axis say little."]}, "run_times": {"this_property": ["r²SCAN+rVV10 single point with electric field gradients (42 atoms, 5×5×5 k-mesh): 13 s on 16 vCPUs (AMD EPYC).", "r²SCAN+rVV10 single point (42 atoms, 5×5×5 k-mesh): 15 s on 16 vCPUs (AMD EPYC).", "Together these used 7.5 vCPU-minutes."]}}